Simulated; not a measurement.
{"formula": "Ba3Sr12Mg", "space_group": "P4/mmm", "property": "Bader charges", "method": {"name": "r²SCAN, with Bader's analysis of the density", "program": "our DFT code", "known_error": "In our tests on over 100 crystals, our DFT code's and VASP's mean charges of an element differed by 0.01 e in the median, and by about 0.3 e at most, in perchlorates, where our DFT code's match a calculation with all the electrons."}, "notes": ["Sites are numbered by element in the order of the structure's list, and are given only where an element's atoms differ by 0.05 e or more.", "A Bader charge is not an oxidation state: in a salt it's usually smaller, and in an alloy it also counts how the atoms share the space.", "Our own script averages the atoms' charges, and gives any maximum of the density on a bond between two like atoms of a non-metal or metalloid to those atoms."], "caution": "Some of these results are doubtful; see the notes after them.", "values": {"mean_charges_e": null}, "structure": {"cell": {"a": 6.132, "c": 23.746}, "sites": [["Ba", "1a", 0, 0, 0], ["Ba", "2g", 0, 0, 0.2641], ["Sr", "1c", 0.5, 0.5, 0], ["Sr", "1d", 0.5, 0.5, 0.5], ["Sr", "2h", 0.5, 0.5, 0.2677], ["Sr", "4i", 0, 0.5, 0.1327], ["Sr", "4i", 0, 0.5, 0.3982], ["Mg", "1b", 0, 0, 0.5]], "relaxed_in": "r²SCAN", "starting_structure": "a calculated one from the Alexandria database"}, "ground_state": {"method": "r²SCAN", "program": "our DFT code", "energy_above_hull_meV_per_atom": 46, "magnetic_order": "ferromagnetic", "kind_of_order_is_decided_in_this_method": false}, "notes_on_the_results": {"notes": ["A run for this analysis departs from the ground state's: a moment differs by 0.47 μB. So one of the two isn't converged, or they are in different states. For that reason its figures, which follow, don't count as the crystal's values.", "Bader charges, in e, as each element's mean: Ba +0.48, Sr +0.07 and Mg −2.30.", "Where an element's atoms differ, their charges by site are: Ba1 +0.52, Ba2 +0.46, Sr1 −0.20, Sr2 −0.44, Sr3 +0.08, Sr4 −0.17 and Sr5 +0.51.", "The atoms' regions have mean volumes, in Å³, of: Ba 51.4, Sr 54.9 and Mg 80.0.", "The remaining notes are on the crystal's structure and ground state.", "The magnetic order is undecided, since no order with opposed spins was tried. DFT often gives a metal weak moments that the real one lacks, so this one's may not be real."]}, "run_times": {"this_property": ["Our DFT code, r²SCAN single point with Bader charges, 2 runs (16 atoms, 128 k-points, spin-polarised): 4.5 to 6.0 min each on 16 vCPUs (AMD EPYC)."]}}